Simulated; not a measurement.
{"formula": "RbSrGeCl5", "space_group": "C2/c", "property": "band gap", "method": {"name": "HSE06, without phonons or spin–orbit coupling, but for the values that name the coupling", "program": "dft"}, "notes": ["HSE06's band edges were sought on its k-mesh, at points where the ground state's bands lie at or near their edges, and where its own levels pointed to a narrower gap. So a place that symmetry doesn't fix is usually taken from those bands, and is only rough.", "Coordinates of k are in the reciprocal axes of the conventional cell."], "structure": {"cell": {"a": 10.2, "b": 11.213, "c": 9.824, "beta": 113.34}, "sites": [["Rb", "4e", 0, 0.0861, 0.25], ["Sr", "4c", 0.25, 0.25, 0], ["Ge", "4e", 0, 0.4906, 0.25], ["Cl", "4e", 0, 0.8004, 0.25], ["Cl", "8f", 0.0214, 0.3436, 0.0854], ["Cl", "8f", 0.2191, 0.0107, 0.0922]], "relaxed_in": "r²SCAN+rVV10", "starting_structure": "a calculated one from the Alexandria database"}, "values": {"band_gap_eV": 4.89, "gap_type": "indirect, but nearly direct", "valence_top_at": "near k = (0.3, 0.33, −0.55)", "conduction_bottom_at": "zone-boundary point k = (0.5, 0.5, −0.5)", "least_direct_gap_eV": 4.91, "least_direct_gap_at": "near k = (0.36, 0.45, −0.53)", "band_gap_with_spin_orbit_eV": 4.88}, "ground_state": {"method": "r²SCAN+rVV10", "program": "dft", "energy_above_hull_meV_per_atom": 107, "band_gap_eV": 4.2, "magnetic_order": "none"}, "notes_on_the_results": {"notes": ["At their nearest, the two edges' k-points lie 0.18 Å⁻¹ apart.", "The gap with spin–orbit coupling is HSE06's, less the 0.01 eV that the coupling takes from the gap in r²SCAN on this structure."], "on_the_method": {"known_error": "In our tests on ten ionic halides to which it gave 4 to 6 eV, HSE06 was 1.1 to 2.6 eV narrower than the measured band gap."}}, "run_times": {"this_property": ["HSE06 single point with band energies (16 atoms, 12 k-points, bands at 6 k-points): 32 s on 16 vCPUs (Intel Xeon).", "r²SCAN single point (16 atoms, 18 k-points): 18 s on 4 vCPUs (Intel Xeon).", "r²SCAN single point (16 atoms, 96 k-points): 13 s on 16 vCPUs (Intel Xeon).", "r²SCAN single point with band energies, 3 runs (16 atoms, 18 k-points): from 8 s (bands at 34 k-points) to 25 s (bands at 56 k-points) on 16 vCPUs, summing to 51 s.", "r²SCAN+SOC single point with band energies (16 atoms, 18 k-points, with a search for the band edges over many further k-points): 18 s on 16 vCPUs (Intel Xeon).", "Together these used 32 vCPU-minutes.", "Of these, the runs added for a study of the band edges with spin–orbit coupling (methods run: r²SCAN, r²SCAN+SOC) used 23 vCPU-minutes.", "A calculation may also rest on runs that weren't added for it."]}}